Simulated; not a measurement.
{"formula": "Ra2Ca2Bi2O", "space_group": "I4/mmm", "property": "refractive index and optical absorption", "method": {"name": "r²SCAN+rVV10 by independent particles, moved to HSE06's gap, without excitons, local fields, phonons or spin–orbit coupling", "program": "dft", "known_error": "In our test on PbTe, whose gap spin–orbit coupling nearly closes, this method falsely made it a solar cell of 28% efficiency."}, "notes": ["If p, d or f levels of Bi form a band edge, spin–orbit coupling mixes them, which can shrink the spread between polarisations.", "The onsets share the error of HSE06's gap. In our tests on 56 compounds of Tl, Pb or Bi, HSE06 without spin–orbit coupling missed the measured gap by 0.5 eV on average, and was usually too wide.", "Coordinates of k are in the reciprocal axes of the conventional cell.", "The remaining notes are on the crystal's structure and ground state.", "Nearly all the compounds of Ra from which the hull is built are copies of like elements' compounds, so a missing competing phase is likelier than usual.", "The ground state's two gaps alone don't show whether spin–orbit coupling has inverted the bands.", "Without spin–orbit coupling, the gap in r²SCAN+rVV10 of a compound of Pb, Bi or Po can be far wider than the real one, as it is in PbTe and Bi₂Te₃.", "With spin–orbit coupling a gap in r²SCAN+rVV10 is usually too narrow, unless the bands are inverted, so it needn't be nearer the real one than the gap without."], "caution": "Some of these results are doubtful; see the notes after them.", "structure": {"cell": {"a": 5.005, "c": 18.227}, "sites": [["Ra", "4e", 0, 0, 0.1646], ["Ca", "4c", 0, 0.5, 0], ["Bi", "4e", 0, 0, 0.3762], ["O", "2a", 0, 0, 0]], "relaxed_in": "r²SCAN+rVV10", "starting_structure": "a guess, made by putting other elements into another crystal's structure, with its cell estimated from like compounds, by learned potentials and a fit to DFT's volumes"}, "values": {"refractive_index_at_long_wavelengths": 2.96, "electronic_permittivity": 8.77, "refractive_index_at_589_nm": 3.41, "refractive_index_at_589_nm_by_polarisation": {"across c": 3.32, "along c": 3.59}, "birefringence_at_long_wavelengths": 0.196, "birefringence_at_589_nm": 0.272, "abbe_number": null, "onset_of_direct_absorption_at_1_per_μm_eV": 0.95, "onset_above_band_gap_eV": 0.02, "onset_of_direct_absorption_at_10_per_μm_eV": 2.22, "direct_absorption_at_589_nm_per_μm": 9.3, "efficiency_of_an_ideal_solar_cell_0.5_μm_thick_by_direct_absorption_percent": 29.1}, "ground_state": {"method": "r²SCAN+rVV10", "program": "dft", "energy_above_hull_meV_per_atom": 0, "magnetic_order": "none"}, "notes_on_the_results": {"notes": ["Spin–orbit coupling takes much of HSE06's gap, so this spectrum, which lacks it, may be far from the real one.", "Every transition is moved up by 0.21 eV, which makes the least direct gap 0.93 eV, as in HSE06. That is also its band gap.", "The transition across r²SCAN+rVV10's least direct gap, at the zone-boundary point k = (0, 0, 1), is allowed: its Kane energy 2|p|²/m is 2.85 eV, as a mean over polarisations (4.3 across c and 0.00 along c). That is summed over the 2 transitions within about 0.03 eV of the lowest.", "Some polarisation reaches 1 per μm at 0.94 eV, and at 1.80 eV all of them do, a spread of 0.86 eV. By axis, it is first reached at 0.94 eV across c and 1.80 eV along c.", "Up to 8 eV, the mean ε₂, smoothed by 0.1 eV, has peaks of 11 at 2.9 eV and 9.6 at 4.6 eV.", "Light of 589 nm lies above the direct gap, so the index there is the real part of a complex one, which we haven't tested and which can change fast with the wavelength. The mean index rises by 0.7711 from 656 to 486 nm, for an Abbe number of 3.1, which doesn't count, since the crystal absorbs at or near those wavelengths.", "Sunlight (AM1.5G) offers 51.9 mA/cm² above the band gap of 0.93 eV, of which a film 500 nm thick on a mirror, with no reflection at its front, absorbs 49.4. With only the radiative loss of a perfect absorber with that gap, a film's efficiency would be 29.1%.", "Spin–orbit coupling, which is left out, narrows the least direct gap by 0.66 eV, and may move the onsets by as much. The absorption at 589 nm could then be much stronger. A solar cell's efficiency could be far from this one.", "Spin–orbit coupling may invert these bands, which would make this spectrum's edge false."]}, "run_times": {"this_property": ["HSE06 single point (7 atoms, 64 k-points): 23 s on 16 vCPUs (Intel Xeon).", "r²SCAN+rVV10 single point with independent-particle optics, 2 runs (7 atoms, 147 k-points): 41 s (1 k-point for the optics, 33 empty bands) and 3.0 min (60 empty bands, k·p interpolation between the k-points) on 4 vCPUs (Intel Xeon).", "Together these used 21 vCPU-minutes."]}}